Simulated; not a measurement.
{"formula": "Co2NiGa4", "space_group": "I4/mmm", "property": "Bader charges", "method": {"name": "r²SCAN, with Bader's analysis of the density", "program": "our DFT code", "known_error": "In our tests on over 100 crystals, our DFT code's and VASP's mean charges of an element differed by 0.01 e in the median, and by about 0.3 e at most, in perchlorates, where our DFT code's match a calculation with all the electrons."}, "notes": ["A Bader charge is not an oxidation state: in a salt it's usually smaller, and in an alloy it also counts how the atoms share the space.", "Our own script averages the atoms' charges, and gives any maximum of the density on a bond between two like atoms of a non-metal or metalloid to those atoms.", "Electrons between the atoms, as in an electride, count as an atom's unless the density has a maximum there.", "The remaining notes are on the crystal's structure and ground state.", "r²SCAN puts the magnetic metals Cr, Fe and Co too low in energy beside many of their compounds, so one that has been made can seem unstable, most of all where that element is among its competing phases.", "r²SCAN can give a metal moments that are too large, or that the real one lacks, and can choose the wrong order."], "structure": {"cell": {"a": 5.691, "c": 5.647}, "sites": [["Co", "4c", 0, 0.5, 0], ["Ni", "2a", 0, 0, 0], ["Ga", "8f", 0.25, 0.25, 0.25]], "relaxed_in": "r²SCAN", "starting_structure": "a calculated one from the Alexandria database"}, "values": {"mean_charges_e": {"Co": -0.34, "Ni": -0.4, "Ga": 0.27}, "mean_basin_volumes_Å3": {"Co": 12.6, "Ni": 12.6, "Ga": 13.4}}, "ground_state": {"method": "r²SCAN", "program": "our DFT code", "energy_above_hull_meV_per_atom": 57, "magnetic_order": "antiferromagnetic"}, "run_times": {"this_property": ["Our DFT code, r²SCAN single point with Bader charges (14 atoms, 432 k-points, spin-polarised): 52 s on 16 vCPUs (AMD EPYC)."]}}